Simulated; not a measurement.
{"formula": "MnIr2Pt", "space_group": "P4/mmm", "property": "optical response and colour of a metal", "method": {"name": "r²SCAN", "program": "dft", "known_error": "In our tests on 21 metals, its reflectance near 633 nm missed the measured one by 4 percentage points in the median, but by 19 to 28 in copper, TiN and AuAl₂, and in an earlier test by 38 in VN."}, "notes": ["The spectrum is that of independent particles, without local fields or spin–orbit coupling. The free electrons' damping isn't calculated, but taken as 0.1 eV. The transitions between bands are smeared by 0.1 eV, and their lifetimes, which would smooth peaks and dips, are left out.", "A reflectance is a flat surface's at normal incidence, and the colour is that of its mirror reflection in daylight. They and ε are means over polarisations. The film is free-standing and has that mean ε, and the sunlight is AM1.5G. The sphere is far smaller than the wavelength, and a value for a range is a mean over photon energy.", "These are the figures of the magnetic order that is given, and can change much with that order. The plasma energy and colour can be far off if the moments are false.", "The lowest plasmon is taken as the first energy at which ε₁ rises through zero with an ε₂ under 2, or under 5 if that zero is sharp.", "The remaining notes are on the crystal's structure and ground state.", "r²SCAN can give a metal moments that are too large, or that the real one lacks, and can choose the wrong order."], "structure": {"cell": {"a": 3.857, "c": 3.833}, "sites": [["Mn", "1a", 0, 0, 0], ["Ir", "2e", 0, 0.5, 0.5], ["Pt", "1c", 0.5, 0.5, 0]], "relaxed_in": "r²SCAN", "starting_structure": "a calculated one from the Alexandria database"}, "values": {"unscreened_plasma_energy_of_free_electrons_eV": 4.86, "polarisation_of_plasmon_and_onset": "along c", "lowest_plasmon_eV": null, "interband_onset_eV": null, "reflectance_percent": {"450 nm": 66, "550 nm": 65, "633 nm": 67, "650 nm": 68}, "permittivity_at_633_nm": {"ε1": -11, "ε2": 29}, "interband_ε2": {"0.5 eV": 188, "0.75 eV": 103, "1 eV": 66, "1.25 eV": 48, "1.5 eV": 39, "2 eV": 29, "3 eV": 21, "5 eV": 6.2}, "plasmonic_quality_−ε1/ε2_at_633_nm": 0.37, "colour_CIELAB": {"L*": 84, "a*": 2, "b*": -1, "C*": 2}, "sunlight_absorbed_by_an_opaque_piece_percent": 28, "daylight_through_a_10_nm_film_percent": 14, "width_of_hyperbolic_range_eV": null, "absorption_of_a_small_sphere_in_water_um2_per_um3": {"400 to 700 nm": 9.6, "700 to 1350 nm": 2.8}, "mean_interband_ε2_from_800_to_2500_nm": 79}, "ground_state": {"method": "r²SCAN", "program": "dft", "energy_above_hull_meV_per_atom": 97, "magnetic_order": "antiferromagnetic"}, "notes_on_the_results": {"notes": ["The free electrons' plasma energy is 4.86 eV (4.8 across c and 5.0 along c). The plasmon is given for light polarised along c, where the crystal conducts best. That polarisation's ε₁ first rises through zero at 8.26 eV, but with an ε₂ of 3.5 that is too damped to count as a plasmon. With such a loss a zero counts only if its width is under a fifth of its energy, and this one's width is 5.13 eV. That polarisation has no plasmon up to 24 eV.", "For light polarised along c, the ε₂ of the transitions between bands is already over 1 at 0.3 eV, the lowest energy that is looked at, so no onset is given.", "At 633 nm, depending on the polarisation, the reflectance runs from 65 to 69%, a contrast of 4 points.", "The absorption of a small sphere of it in water has no strong, clear peak between 0.5 and 5 eV, but rises to 76 μm² per μm³ by 5 eV. The sphere's plasmon needs ε₁ near −3.5 and a small ε₂.", "Between 0.3 and 8 eV, ε₁ has opposite signs for two polarisations over no range that is 0.05 eV wide, so it isn't hyperbolic.", "The order of its spins splits polarisations that the structure makes alike, so its contrast between polarisations and any hyperbolic range may owe something to that order, and aren't given as values."]}, "run_times": {"this_property": ["r²SCAN single point with independent-particle optics (8 atoms, 800 k-points, 400-point k-mesh for the optics, 145 bands, k·p interpolation between the k-points, spin-polarised): 84 s on 16 vCPUs (AMD EPYC)."]}}